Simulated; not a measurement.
{"formula": "LiBa2OsN4", "space_group": "P2_1/m", "property": "band gap", "method": {"name": "HSE06, without phonons or spin–orbit coupling", "program": "dft", "known_error": "We have no test on such magnets, and in our tests on 44 magnetic insulators of 3d metals HSE06 missed the measured gap by 0.7 eV on average."}, "notes": ["Whether the gap is direct is judged in the zone of the magnetic cell, which is twice as large as the crystal's primitive cell and folds its bands.", "In our tests on eight semiconductors of Ru or Ir, HSE06's gaps were 0.3 eV wider than measured on average, and r²SCAN's were the nearer in six.", "HSE06 with spin–orbit coupling isn't set up here for magnets.", "Spin–orbit coupling, which is left out, may change this gap.", "An atomic sphere holds only a third to three quarters of a 4d or 5d ion's spin."], "caution": "Some of these results are doubtful; see the notes after them.", "structure": {"cell": {"a": 6.547, "b": 5.96, "c": 7.501, "beta": 109.95}, "sites": [["Li", "2e", 0.1484, 0.25, 0.3625], ["Ba", "2e", 0.6912, 0.25, 0.4196], ["Ba", "2e", 0.7655, 0.25, 0.9419], ["Os", "2e", 0.212, 0.25, 0.7901], ["N", "2e", 0.3751, 0.25, 0.037], ["N", "2e", 0.378, 0.25, 0.6337], ["N", "4f", 0.0365, 0.0053, 0.7374]], "relaxed_in": "r²SCAN", "starting_structure": "a guess, made by putting other elements into another crystal's structure, and relaxing or resizing it with learned potentials"}, "values": {"band_gap_eV": 0.47, "gap_type": "indirect", "least_direct_gap_eV": 0.5, "band_gap_with_spin_orbit_eV": null, "sizes_of_the_largest_moments_within_atomic_spheres_μB": {"Os": 0.27}}, "ground_state": {"method": "r²SCAN", "program": "dft", "energy_above_hull_meV_per_atom": 0, "band_gap_eV": 0.0, "band_gap_with_spin_orbit_eV": 0.0, "magnetic_order": "antiferromagnetic"}, "notes_on_the_results": {"notes": ["HSE06 can hold up moments and open a false gap in a compound of a 4d or 5d metal that is really a metal, as many ruthenates and molybdates are.", "The remaining notes are on the crystal's structure and ground state.", "Only some starts reach its moments, and DFT often gives such a metal moments that the real one lacks, so this one's may not be real."]}, "run_times": {"this_property": ["HSE06 single point with band energies, 4 runs (32 atoms, 32 k-points, spin-polarised): from 98 s (bands at 9 k-points) to 2.8 min (bands at 10 k-points) on 32 vCPUs, summing to 8.6 min.", "PBEsol+U single point, 4 runs (32 atoms, 9 k-points, spin-polarised): 13 to 17 s each on 4 vCPUs (AMD EPYC), summing to 59 s.", "PBEsol+U search for the lowest filling of the orbitals (32 atoms, 9 k-points, spin-polarised, light settings): 3.2 min on 4 vCPUs (AMD EPYC).", "Together these used 4.9 vCPU-hours."]}}